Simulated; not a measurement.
{"title": "HI turning OH into H₂O, on hydroxylated bixbyite In₂O₃(111), with 3.4 bridging OH per nm²", "sort": "an anion's removal by an acid", "process": "chemical etching, by neutral molecules or atoms in a vacuum, with no ions, light or solvent", "equation": "*In + *OH + HI(g) → *In–I + H₂O(g)", "notation": "A star marks an atom that is bound to the rest of the solid, a dot a dangling bond, and (g) one molecule or atom in the gas.", "surface": "hydroxylated bixbyite In₂O₃(111), with 3.4 bridging OH per nm².", "molecules": ["HI, hydrogen iodide"], "series": [{"series": "A molecule parts over two of the surface's atoms (the proton's relay: none; the surface: hydroxylated bixbyite In₂O₃(111), with 3.4 bridging OH per nm²; the atoms to which its halves are drawn: In and OH)", "what_changes": "the etchant", "here": "HI"}, {"series": "A molecule parts over two of the surface's atoms (the etchant: HI; the proton's relay: none; the atoms to which its halves are drawn: a cation and OH)", "what_changes": "the surface and its site", "here": "hydroxylated bixbyite In₂O₃(111), with 3.4 bridging OH per nm²; In and OH"}], "method": {"slab": "The slab was cut from the bulk crystal, with 3 trilayers, of which the lowest is held. Water was split on it, at places that were sought with the learned potential PET-MAD and ranked in r²SCAN+rVV10. Its back has the same ending, which is held too. For this record DFT relaxed all but the 49 held atoms of the slab's 138 (In₄₈H₁₂O₇₈), in a periodic cell of 14.32 by 14.32 Å at 120° (1.78 nm²) that is 27.5 Å high. The cell's sides and the held atoms' places were set beforehand, with our DFT code, another plane-wave PAW code.", "dft": "Plane-wave PAW DFT in VASP 6.6.1, with a cutoff of 500 eV, the Γ point alone, Gaussian smearing of 0.01 eV and a dipole correction. Each gas is one molecule in a box, at the same cutoff. The PAW datasets are VASP's H_GW, I, In_d and O_GW_new, whose projectors are applied in real space on slabs. Structures were converged on r²SCAN+rVV10's own forces, to 0.03 eV/Å unless a doubt says otherwise, by our optimiser, in which a learned potential only chooses the next point. Each energy is then a single point from a fresh start, with its total moment held at a whole number. Where a closed shell on a slab had orbitals that polarise easily, or a narrow gap, a start with opposed moments was tried too, and a triplet if that won, if the gap was narrow or, in r²SCAN+rVV10, if one atom had filled and empty levels close together. A molecule with a small gap was tried at other total moments. Other methods began from r²SCAN+rVV10's moments, and on a slab kept an open shell's total. The lowest state is given, and that search can miss a lower one. The values in HSE06-D3(BJ), rev-vdW-DF2 and RPBE are such single points on r²SCAN+rVV10's structures, and not those methods' own minima or saddles. RPBE has no dispersion term, so can put a state that dispersion binds, as it does a large adsorbed molecule, far too high. Short launches in RPBE start each run, seed its spins, and print the charges of r²SCAN+rVV10's orbitals, which they then hold still. Their energies and forces, of which VASP can warn, aren't used. HSE06's exact exchange is on VASP's coarser grid (PRECFOCK = Fast), which by an estimate puts about 1% of such cases off by 0.02 to 0.05 eV, or over 10% of a small value.", "search": "Paths were searched with the potential PET-MAD (PET-MAD-S 1.6, learned from r²SCAN without spin), with D3(BJ) added. From 10 choices of reacting atoms it relaxed 155 poses with the bonds half made, tried to climb from 13 of them to saddles, and drove the bonds from 16 other starts, and found 7 paths, repeats included. The choices were of these sorts: over two bonded atoms; over two atoms that aren't bonded. One of the lowest paths was then tried in DFT. A lower path, or another reaction altogether, may exist. Any barrier between the gas and the path's start wasn't searched for in DFT. Beside those counts, a second search from 31 new starts, with another learned potential, offered DFT two further paths. The lowest product was also sought by a second search, from new starts.", "zero_point_terms": "They are harmonic, from the vibrations of 20 atoms at and around the reacting bonds, with all the others held. DFT's are from central differences of 0.03 Å, which soften the turning of an X–H, so that a free H₂'s or HF's reads up to about 200i cm⁻¹. "}, "known_errors": ["This sort of step hasn't been checked against measurements. Where 17 saddles from the same search were set against experiments, mostly for small molecules on silicon and metals, r²SCAN+rVV10's energy from the gas was off by 0.38 eV on average (70% of their mean size), and too low in 16. These checks, and any counts of repeated searches, are from calculations in our DFT code, another code. The quickest 26 of 28 steps that were searched afresh in both codes had the same sort of outcome, though in one a search found only a part of the path. Their r²SCAN+rVV10 barriers and other energies differed by a mean 0.018 eV (under 2%), and by at most 0.05 eV but for two reaction energies (0.13 and 0.28 eV), whose searches probably found different products. The other 2 weren't compared.", "In a random 44 steps with a whole barrier, a harder search from another seed moved that by a mean 0.04 eV (3%), and lowered no highest saddle by over 0.05 eV, but in two it found only a barrier 0.3 or 0.5 eV (5 or 48%) higher. Of eight with a partial or stray path, it lowered one by 1.05 eV (75% of those barriers' mean). Of 11 with no barrier, it gave a saddle in one. ", "Energies are electronic ones, extrapolated to no smearing, with no zero-point, thermal or entropy terms and no spin–orbit coupling. They hold for this slab and coverage, and the slab's size wasn't varied for this case."], "reacting_bonds": {"mechanism_searched": "The molecule's I goes to In. Its H goes to OH, which leaves as H₂O.", "site_and_mechanism": "over two atoms that aren't bonded", "bonds_to_form": ["In102–I139", "O131–H140"], "bonds_to_break": ["I139–H140"], "bonds_free_to_break_or_stay": ["O131–In111", "O131–In116"]}, "outcome": "No barrier was found along this path. DFT followed it downhill to the reacted state. It starts 0.13 eV below the reactants apart, with the gas's nearest atom 2.7 Å from one of the surface's. The step's largest rise is from the path's end to the products apart.", "values": [{"quantity": "barrier from the path's start to its end", "definition": "No saddle was found, in r²SCAN+rVV10. The other methods didn't test that.", "eV": {"r²SCAN+rVV10": 0.0}}, {"quantity": "largest rise", "definition": "Each method's own largest rise from one state to a later one, between the reactants and the products, among the states that it calculated. In r²SCAN+rVV10 it's from the path's end to the products apart. In r²SCAN+rVV10 its surface after the step lies 0.43 eV above the lowest product found, so a better way to the gas may need up to that much less.", "eV": {"r²SCAN+rVV10": 1.03, "HSE06-D3(BJ)": 0.95, "rev-vdW-DF2": 0.88, "RPBE": 0.52}, "agreement": "The slab's 3 methods with dispersion span 0.15 eV, or 15% of r²SCAN+rVV10's value.", "zero_point_term_to_add_eV": {"r²SCAN+rVV10": -0.09}}, {"quantity": "reaction energy", "definition": "The energy of the products apart less that of the reactants apart. It's negative where the step releases energy. The surface after was relaxed from this path's end, and may not be in its lowest form.", "eV": {"r²SCAN+rVV10": -0.97, "HSE06-D3(BJ)": -1.25, "rev-vdW-DF2": -0.9, "RPBE": -0.59}, "agreement": "The slab's 3 methods with dispersion agree on the sign, and span 0.35 eV, or 36% of r²SCAN+rVV10's value. RPBE, without dispersion, has the same sign as r²SCAN+rVV10.", "zero_point_term_to_add_eV": {"r²SCAN+rVV10": 0.1}}, {"quantity": "reaction energy to the lowest product found", "definition": "The same equation's energy, to the lowest product of a separate search over sites and conformers, which a learned potential proposed and DFT relaxed. No path to that product was calculated. This case's series take this value. Its route or site: over two bonded atoms. In it In109 is bonded to O118, O95, O122, O84, O99 and I139; In115 is bonded to O95, O96, O124, O92, O128 and I139; I139 is bonded to In115 and In109.", "eV": {"r²SCAN+rVV10": -1.4, "HSE06-D3(BJ)": -1.68, "rev-vdW-DF2": -1.32, "RPBE": -1.09}, "agreement": "The slab's 3 methods with dispersion agree on the sign, and span 0.36 eV, or 26% of r²SCAN+rVV10's value. RPBE, without dispersion, has the same sign as r²SCAN+rVV10."}, {"quantity": "reaction energy before anything leaves", "definition": "The energy of the path's end less that of the reactants apart.", "eV": {"r²SCAN+rVV10": -2.0, "HSE06-D3(BJ)": -2.2, "rev-vdW-DF2": -1.78, "RPBE": -1.11}, "agreement": "The slab's 3 methods with dispersion agree on the sign, and span 0.42 eV, or 21% of r²SCAN+rVV10's value. RPBE, without dispersion, has the same sign as r²SCAN+rVV10.", "zero_point_term_to_add_eV": {"r²SCAN+rVV10": 0.19}}, {"quantity": "desorption energy of what leaves", "definition": "The energy of the products apart less that of the path's end. It includes the surface's relaxation afterwards, and no barrier to it was searched for. In r²SCAN+rVV10 its surface after the step lies 0.43 eV above the lowest product found, so a better way to the gas may need up to that much less.", "eV": {"r²SCAN+rVV10": 1.03, "HSE06-D3(BJ)": 0.95, "rev-vdW-DF2": 0.88, "RPBE": 0.52}, "agreement": "The slab's 3 methods with dispersion agree on the sign, and span 0.15 eV, or 15% of r²SCAN+rVV10's value. RPBE, without dispersion, has the same sign as r²SCAN+rVV10.", "zero_point_term_to_add_eV": {"r²SCAN+rVV10": -0.09}}], "notes": ["DFT's first path had no barrier, and ended on the surface, before anything left, at -2.00 eV from the reactants apart in r²SCAN+rVV10. It then tried the proposed paths whose products the potential put lower. That gave a path whose saddles and end reach -1.70 eV, and whose reaction energy, with any further reactions, is -1.40 eV. It was less sound or not clearly better, so this record gives the first. The first's reaction energy, with any further reactions, is -0.97 eV."], "states": {"about": "All of these are r²SCAN+rVV10's, unless a key names another method. An atom's number is its place in the cell, and a bonded neighbour is any atom within about 1.3 times the sum of the covalent radii, which at a saddle can be a mere contact. Energies count from the surface before the step, with any arriving gas far away. Stiff vibrations are the harmonic ones above 1300 cm⁻¹, of the atoms around the reacting bonds alone. A slab's gap and edges are those of the whole thin slab at its k-points, surface states and underside included, so they aren't the material's own. Where a molecule has no bound empty level, its LUMO is a state of its box. The dipole is the whole cell's, and is positive where its positive end is on top. Bader's charges are from VASP's smooth valence density, in basins that critic2 found, and in tests lay up to 0.23 e from those of our DFT code (about 6% of Si's, and 10% of H's). ", "in_order": [{"state": "the surface before the step", "is": "a minimum", "lengths_Å": {"O131–In111": 2.3, "O131–In116": 2.25}, "stiff_vibrations_per_cm": [3790, 3809], "bonded_neighbours_Å": {"In102": "O100 2.07, O118 2.10, O78 2.20, O99 2.21, O98 2.23", "In111": "O120 2.16, O93 2.17, O123 2.21, O86 2.25, O100 2.27, O131 2.30", "In116": "O93 2.09, O98 2.15, O125 2.17, O131 2.25, O90 2.28, O129 2.31", "O131": "H136 0.96, In116 2.25, In111 2.30"}, "bader_charges_e": {"In102": 1.87, "In111": 1.94, "In116": 1.95, "O131": -1.32}, "gap_eV": {"r²SCAN+rVV10": 1.73, "HSE06-D3(BJ)": 2.7}, "band_edges_from_the_vacuum_eV": {"r²SCAN+rVV10": {"highest_filled": -5.77, "lowest_empty": -4.04}, "HSE06-D3(BJ)": {"highest_filled": -6.47, "lowest_empty": -3.77}}, "dipole_e_Å": -0.02}, {"state": "the arriving gas", "is": "a molecule of HI", "lengths_Å": {"I139–H140": 1.61}, "stiff_vibrations_per_cm": [2345], "bonded_neighbours_Å": {"I139": "H140 1.61", "H140": "I139 1.61"}, "bader_charges_e": {"I139": 0.04, "H140": -0.04}, "homo_lumo_gap_eV": {"r²SCAN+rVV10": 5.61, "HSE06-D3(BJ)": 6.2}}, {"state": "the path's start", "is": "no minimum, but the point from which DFT's free relaxation began, as the potential's search placed it", "energy_eV": -0.13, "lengths_Å": {"In102–I139": 5.77, "O131–H140": 2.98, "I139–H140": 1.62, "O131–In111": 2.32, "O131–In116": 2.26}}, {"state": "the path's end", "is": "a minimum", "energy_eV": -2.0, "lengths_Å": {"In102–I139": 3.18, "O131–H140": 0.98, "I139–H140": 2.56, "O131–In111": 2.33, "O131–In116": 3.64}, "stiff_vibrations_per_cm": [1601, 3389, 3760, 3792], "bonded_neighbours_Å": {"In102": "O100 2.10, O118 2.11, O99 2.19, O78 2.24, O98 2.32, I139 3.18", "In111": "O120 2.11, O93 2.15, O86 2.16, O123 2.19, O100 2.25, O131 2.33", "In116": "O93 2.08, O98 2.11, O90 2.14, O125 2.15, O129 2.27", "O131": "H136 0.97, H140 0.98, In111 2.33", "I139": "In102 3.18, In103 3.30", "H140": "O131 0.98"}, "bader_charges_e": {"In102": 1.84, "In111": 1.94, "In116": 1.88, "O131": -1.31, "I139": -0.6, "H140": 0.66}, "gap_eV": {"r²SCAN+rVV10": 1.76, "HSE06-D3(BJ)": 2.52}, "dipole_e_Å": -0.14, "other_bonds_since_the_reactants": "In103–I139 formed"}, {"state": "the surface after the step", "is": "a minimum", "lengths_Å": {"In102–I139": 3.17}, "stiff_vibrations_per_cm": [3793], "bonded_neighbours_Å": {"In102": "O118 2.11, O100 2.11, O99 2.19, O78 2.24, O98 2.33, I139 3.17", "In111": "O120 2.08, O86 2.13, O93 2.14, O123 2.17, O100 2.23", "In116": "O93 2.09, O98 2.11, O90 2.13, O125 2.14, O129 2.27", "I139": "In102 3.17, In103 3.20, In104 3.29"}, "bader_charges_e": {"In102": 1.84, "In111": 1.88, "In116": 1.87, "I139": -0.57}, "gap_eV": {"r²SCAN+rVV10": 1.73, "HSE06-D3(BJ)": 2.44}, "band_edges_from_the_vacuum_eV": {"r²SCAN+rVV10": {"highest_filled": -6.08, "lowest_empty": -4.35}, "HSE06-D3(BJ)": {"highest_filled": -6.53, "lowest_empty": -4.08}}, "dipole_e_Å": -0.33, "other_bonds_since_the_reactants": "In103–I139 and In104–I139 formed"}, {"state": "the leaving gas", "is": "a molecule of H₂O", "lengths_Å": {"O131–H140": 0.96}, "stiff_vibrations_per_cm": [1637, 3784, 3887], "bonded_neighbours_Å": {"O131": "H140 0.96, H136 0.96", "H140": "O131 0.96"}, "bader_charges_e": {"O131": -1.23, "H140": 0.62}, "homo_lumo_gap_eV": {"r²SCAN+rVV10": 7.19, "HSE06-D3(BJ)": 7.96}}]}, "structures": {"about": "Positions in Å of the reacting groups and the atoms that hold them, with the vacuum along +z. The minima and saddles are r²SCAN+rVV10's. The slab is periodic in its plane, so two bonded atoms may be printed a cell apart.", "the path's start": "O78 -1.60 9.53 11.79; O86 -3.48 5.93 12.16; O90 -7.13 10.48 13.34; O93 -5.30 7.49 13.50; O98 -3.87 10.20 13.53; O99 0.38 10.21 13.83; O100 -1.87 7.63 13.85; In102 -1.75 9.69 13.98; In103 -0.35 6.03 13.99; In111 -3.67 6.35 14.36; In116 -5.56 9.30 14.51; O118 -1.78 11.61 14.82; O120 -2.00 5.06 14.81; O123 -5.36 5.05 14.94; O125 -7.41 8.30 15.09; O129 -5.49 11.41 15.45; O131 -4.13 8.12 15.80; H136 -4.47 7.84 16.65; I139 -2.45 9.49 19.71; H140 -2.63 9.23 18.12", "the path's end": "O78 -1.60 9.54 11.82; O86 -3.53 5.89 12.10; O90 -7.21 10.55 13.27; O93 -5.21 7.49 13.64; O98 -3.88 10.18 13.56; O99 0.39 10.26 13.73; O100 -1.98 7.57 13.73; In102 -1.69 9.63 14.05; In103 -0.32 6.07 14.06; In111 -3.64 6.15 14.24; In116 -5.71 9.41 14.28; O118 -1.78 11.60 14.79; O120 -1.96 5.00 14.82; O123 -5.37 5.01 14.95; O125 -7.42 8.34 15.01; O129 -5.57 11.36 15.43; O131 -3.66 7.21 16.32; H136 -3.93 6.52 16.95; I139 -0.30 8.24 16.55; H140 -2.73 7.42 16.55"}, "run_times": ["search for the step's paths with the learned potential PET-MAD and D3(BJ) (140 atoms): 6,409 s on 16 vCPUs (AMD EPYC).", "starts for a second search with the learned potential PET-MAD and D3(BJ) (140 atoms): 316 s on 8 vCPUs (AMD EPYC).", "searches for saddles and their ends with a learned potential, and not DFT (140 atoms): 133 s on one shared H100.", "single points on a second search's paths with the learned potential PET-MAD and D3(BJ) (140 atoms): 197 s on 4 vCPUs (Intel Xeon).", "r²SCAN+rVV10 relaxation in VASP, with the learned potential PET-MAD choosing the steps, 12 runs (137 to 140 atoms): 977 to 4,693 s each on 32 vCPUs (AMD EPYC, Intel Xeon).", "r²SCAN+rVV10 single point in VASP, after a rough start in RPBE, 17 runs (137 to 140 atoms): 517 to 19,565 s each on 32 vCPUs (AMD EPYC, Intel Xeon).", "r²SCAN+rVV10 relaxation of a molecule in VASP, with the learned potential PET-MAD choosing the steps, 3 runs (2 to 3 atoms): 52 to 129 s each on 8 vCPUs (AMD EPYC, Intel Xeon).", "r²SCAN+rVV10 single point of a molecule in VASP, after a rough start in RPBE, 3 runs (2 to 3 atoms): 71 to 125 s each on 8 vCPUs (AMD EPYC, Intel Xeon).", "r²SCAN+rVV10 search for saddles and their ends in VASP, with the learned potential PET-MAD choosing the steps, 4 runs (140 atoms): 4,440 to 38,591 s each on 32 vCPUs (AMD EPYC, Intel Xeon).", "search for the lowest product with the learned potential PET-MAD and D3(BJ) (140 atoms): 368 s on 16 vCPUs (Intel Xeon).", "first guesses at the step's saddles with the learned potential PET-MAD and D3(BJ) (140 atoms): 297 s on 16 vCPUs (Intel Xeon).", "relaxations with a learned potential, and not DFT (137 atoms): 10 s on one shared H100.", "checks of the proposed structures with the learned potential PET-MAD and D3(BJ) (140 atoms): 41 s on 8 vCPUs (AMD EPYC).", "relaxations with the learned potential PET-MAD and D3(BJ) (137 atoms): 53 s on 8 vCPUs (AMD EPYC).", "rev-vdW-DF2 single point in VASP, after a rough start in RPBE, 9 runs (137 to 140 atoms): 637 to 1,869 s each on 16 vCPUs (AMD EPYC, Intel Xeon).", "RPBE single point in VASP, after a rough start in RPBE, 9 runs (137 to 140 atoms): 389 to 1,545 s each on 16 vCPUs (AMD EPYC, Intel Xeon).", "HSE06-D3(BJ) single point in VASP, after a rough start in RPBE, 9 runs (137 to 140 atoms): 1,312 to 31,352 s each on 32 vCPUs (AMD EPYC, Intel Xeon).", "rev-vdW-DF2 single point of a molecule in VASP, after a rough start in RPBE, 3 runs (2 to 3 atoms): 31 to 36 s each on 8 vCPUs (AMD EPYC).", "RPBE single point of a molecule in VASP, after a rough start in RPBE, 3 runs (2 to 3 atoms): 15 to 17 s each on 8 vCPUs (AMD EPYC).", "HSE06-D3(BJ) single point of a molecule in VASP, after a rough start in RPBE, 3 runs (2 to 3 atoms): 24 to 29 s each on 8 vCPUs (AMD EPYC).", "r²SCAN+rVV10 force constants by finite differences in VASP, 8 runs (137 to 140 atoms): 14,572 to 40,329 s each on 32 vCPUs (AMD EPYC, Intel Xeon).", "r²SCAN+rVV10 force constants by finite differences in VASP, 3 runs (2 to 3 atoms): 300 to 494 s each on 8 vCPUs (AMD EPYC)."]}